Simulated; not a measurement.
{"formula": "Ca2SnS4", "space_group": "Pnma", "property": "spin–orbit splittings at the band edges", "method": {"name": "r²SCAN with spin–orbit coupling", "program": "dft", "known_error": "In our tests on 11 semiconductors with no atom heavier than tellurium, r²SCAN's split-off energies were typically 5% under the measured ones (in Carrier and Wei, arXiv:cond-mat/0403409), while its gaps are usually too narrow, and its spin splittings have had only one test against measurement (Sakano et al., arXiv:1205.3005)."}, "notes": ["The bands, and so the gap, were made self-consistent with spin–orbit coupling, with no atom moved.", "The crystal has an inversion, which with time reversal keeps every level twofold, so no band's spins are split.", "Coordinates of k are in the reciprocal axes of the conventional cell.", "The remaining notes are on the crystal's structure and ground state.", "The gap in r²SCAN+rVV10 is typically 20 to 30% too narrow, by our tests."], "values": {"r²SCAN_gap_without_the_coupling_eV": 2.81, "r²SCAN_gap_with_the_coupling_eV": 2.79, "valence_top_at": "Γ", "conduction_bottom_at": "near k = (0, 0, 0.46)", "valence_spin_splitting_meV": 0, "valence_spin_splitting_coefficient_α_eV_Å": 0, "conduction_spin_splitting_meV": 0, "conduction_spin_splitting_coefficient_α_eV_Å": 0}, "measured": ["Measured on Ca2SnS4 (orthorhombic): band gap 2.32 eV."], "structure": {"cell": {"a": 13.862, "b": 8.155, "c": 6.542}, "sites": [["Ca", "4a", 0, 0, 0], ["Ca", "4c", 0.2284, 0.25, 0.4908], ["Sn", "4c", 0.4071, 0.25, 0.915], ["S", "4c", 0.0653, 0.25, 0.7393], ["S", "4c", 0.407, 0.25, 0.2766], ["S", "8d", 0.1695, 0.5212, 0.2485]], "relaxed_in": "r²SCAN+rVV10", "starting_structure": "a calculated one from the Materials Project"}, "ground_state": {"method": "r²SCAN+rVV10", "program": "dft", "energy_above_hull_meV_per_atom": 22, "magnetic_order": "none"}, "notes_on_the_results": {"notes": ["Without the coupling, neither edge is a threefold level that lies clear of the other bands, so no split-off energy is given."]}, "run_times": {"this_property": ["r²SCAN single point (28 atoms, 18 k-points): 49 s on 4 vCPUs (Intel Xeon).", "r²SCAN single point (28 atoms, 60 k-points): 13 s on 16 vCPUs (AMD EPYC).", "r²SCAN single point with band energies, 4 runs (28 atoms, 18 k-points): from 9 s (bands at 18 k-points) to 30 s (bands at 80 k-points) on 16 vCPUs (AMD EPYC), summing to 69 s.", "r²SCAN+SOC single point with band energies (28 atoms, 18 k-points, with a search for the band edges over many further k-points): 42 s on 16 vCPUs (AMD EPYC).", "Together these used 36 vCPU-minutes."]}}